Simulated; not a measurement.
{"formula": "Cd5(PO4)3Cl", "space_group": "P6_3/m", "property": "lattice thermal conductivity", "of": {"temperature_K": 300}, "method": {"name": "harmonic phonons by finite displacements in r²SCAN", "program": "Our DFT code for the forces and phonopy 4.13 for the interpolation, with our own scripts for the force constants and sums", "known_error": "In our tests of r²SCAN, 11 of 136 crystals with a measured structure had an imaginary mode, and in 7 crystals whose lowest mode was at 20i to 73i cm⁻¹, VASP's lay within 9 cm⁻¹ of it."}, "notes": ["The remaining notes are on the crystal's structure and ground state.", "The gap in r²SCAN is typically 20 to 30% too narrow, by our tests."], "values": {"conductivity_W_per_m_K": null}, "structure": {"cell": {"a": 9.753, "c": 6.493}, "sites": [["Cd", "4f", "1/3", "2/3", 0.0049], ["Cd", "6h", 0.2745, 0.024, 0.25], ["P", "6h", 0.4053, 0.3783, 0.25], ["O", "6h", 0.149, 0.6441, 0.25], ["O", "6h", 0.5429, 0.1334, 0.25], ["O", "12i", 0.0765, 0.3459, 0.5597], ["Cl", "2a", 0, 0, 0.25]], "relaxed_in": "r²SCAN", "starting_structure": "a measured one from the Crystallography Open Database"}, "ground_state": {"method": "r²SCAN", "program": "our DFT code", "energy_above_hull_meV_per_atom": 0, "magnetic_order": "none"}, "notes_on_the_results": {"notes": ["No conductivity was calculated, since the Boltzmann equation needs every phonon to be real.", "There are imaginary modes at 1 of the 4 wavevectors that were calculated. The lowest calculated mode is 14i cm⁻¹ at M. It has 78% of its kinetic energy on Cl and 14% on O, and moves the atoms mostly along c. Cl moves furthest. So the crystal would probably distort at 0 K, unless zero-point motion prevents it. Heat can make such a structure stable, which harmonic phonons can't show."]}, "run_times": {"this_property": ["Our DFT code, r²SCAN single point, 109 runs: from 20 s (42 atoms, 72 k-points) to 7.0 min (84 atoms, 36 k-points) on 16 vCPUs, summing to 4.8 h.", "Our DFT code, r²SCAN DFPT permittivity and Born charges with their ground state (42 atoms, 45 k-points, further k-points of its own for the field's response): 53 s on 16 vCPUs (AMD EPYC).", "phonopy, phonon spectrum and thermal properties from given force constants (42 atoms): 12 s on 4 vCPUs (AMD EPYC).", "phonopy, phonon density of states from given force constants (42 atoms): 5 s on 4 vCPUs (AMD EPYC).", "Together these used 77 vCPU-hours."]}}